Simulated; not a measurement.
{"fragment": "cyclo[C(CH3)(Si)CHCHCHCH]", "formula": "SiC6H7", "face": "PtSi(011)", "about": "Part of a network of reactions for the thermal atomic layer deposition of PtSi on itself. The slab was cut from the crystal at rev-vdW-DF2's lattice (a = 5.657, b = 3.626, c = 5.967 Å), and is 8.2 Å thick, with its lowest 50% of atoms held and Si outermost. In rev-vdW-DF2 it had the lowest surface energy of 37 endings of 9 low-index faces that aren't polar, each in its smallest cell, at chemical potentials midway between those of the film's equilibria with its two neighbouring solids. In rev-vdW-DF2's tests of this slab with Cl, CO and an adatom, a finer k-mesh than the energies' moved an energy of adsorption by up to 0.02 eV (1.4%), and more held layers by 0.11 eV (9.7%), where the percentages are of those energies' mean size.", "method": "Plane-wave PAW DFT. rev-vdW-DF2 made the structures and vibrations, from starts that learned potentials proposed, and r²SCAN+rVV10, optB88-vdW and RPBE are single points on those structures. optB88-vdW is close kin to rev-vdW-DF2, so their agreement shows little, and RPBE has no dispersion, so it binds large fragments too weakly. A star marks what is adsorbed. Each fragment is alone in its cell on a clean face, where a film that grows is crowded and rough. Energies are electronic, with no zero-point energy unless they say so. The slab is Pt48Si48, with its lowest 48 atoms held, in a cell of 1.58 nm² by 25 Å, with a dipole correction. Its k-mesh is 2×2 shifted for structures and 2×2 shifted for energies, which are extrapolated from a Gaussian smearing of 0.2 eV. Each energy had a search for lower electronic states. rev-vdW-DF2's also tested for a magnet, and the other methods have spin only where it found one. Free molecules and solids were relaxed in rev-vdW-DF2 too, in cells and meshes of their own, and each method has one cutoff for them and the slab. Atoms count as bonded within 1.22 times the sum of their covalent radii plus 0.1 Å, and hollows of different stacking aren't told apart. Wavenumbers are with the slab held still, so by the reduced mass the stretch of a bond to one of its atoms is too low, by up to about half where that atom is much the lighter.", "search": "The learned potential PET-MAD relaxed 112 starts, which were made by docking it at random sites. It then tried 96 changes to the lowest. Another learned potential relaxed 144 more starts. DFT relaxed 2 of the proposed structures.", "known_errors": ["Against 9 binding energies of H, O and small molecules on Ru, Rh and Ir, derived from measurements, the mean absolute error was 0.33 eV (29% of the mean size) in rev-vdW-DF2, 0.49 (43%) in r²SCAN+rVV10, 0.33 (29%) in optB88-vdW and 0.29 (25%) in RPBE. In rev-vdW-DF2, all of them were too strong. RPBE's error is mostly that of NH₃ and two alkanes, which it binds too weakly or not at all. In rev-vdW-DF2, 7 differences between them of over 0.2 eV (0.61 on average) were 25% off, and 100% had the right sign. So rev-vdW-DF2 missed our pass mark (0.2 eV and 25%, with differences under 50% off and 85% right in sign). Trends between faces are barely tested. No measured case had a halogen, a precursor or a large ligand, or was on Mo or a compound.", "A random 75 early fragments were searched again, about three times as hard and from another seed. In rev-vdW-DF2 that found a state over 0.1 eV lower (3% of a mean formation energy) in 6 of them, by at most 0.8 eV. The larger ones among them had had about 50 to 65 starts on PET-MAD, where later ones have 112."], "first_starts_that_became_something_else_on_PET-MAD": {"[CH3][C]12[CH][CH][CH][CH]1[Si]2*": 17, "cyclo[C(CH3)CH(Si)CHCHCH]*": 12, "[CH3][C]12[CH]3[CH][CH]4[CH]1[Si]432*": 7, "[CH3][C]12[CH]3[CH]4[CH]5[CH]1[Si]4532*": 3, "others": 6}, "formation_energy_eV": {"reaction": "6 CH4(g) + SiH4(g) → cyclo[C(CH3)(Si)CHCHCHCH]* + 10.5 H2(g)", "rev-vdW-DF2": 5.05, "r²SCAN+rVV10": 5.75, "optB88-vdW": 5.18, "RPBE": 7.03, "range": "1.98 eV, 34% of their mean size (0.70 eV without RPBE)", "signs": "agree"}, "in_rev-vdW-DF2": {"bonded": "Si to 3 Pt and 2 Si; C to 1 Si (×2)", "bonds_to_the_slab_Å": {"Si6–Pt(s)": [2.47, 2.58, 2.75], "Si6–Si(s)": [2.63, 2.81], "C7–Si(s)": [1.97], "C13–Si(s)": [1.96]}, "own_bonds_Å": {"C1–C5": 1.54, "C5–Si6": 1.98, "C5–C7": 1.57, "C7–C9": 1.5, "C9–C11": 1.35, "C5–C13": 1.57, "C11–C13": 1.5}, "bader_charge_e": -0.56, "bader_charges_e": {"C1": 0.02, "C5": -0.53, "Si6": 1.04, "C7": -0.57, "C9": -0.06, "C11": -0.04, "C13": -0.58}, "work_function_eV": {"clean": 5.07, "with_it": 4.51}, "d_band_centre_of_the_bonded_atoms_when_clean_eV": -3.44, "largest_move_of_a_slab_atom_Å": 0.24, "poses_and_their_eV_above_it_on_the_structures_mesh": [["Si to 3 Pt and 2 Si; C to 1 Si (×2)", 0.0], ["Si to 3 Pt and 2 Si; C to 1 Si (×2)", 0.02]], "structure_Å": "C1 0.00 0.00 3.37; H2 0.32 1.04 3.55; H3 0.44 -0.64 4.15; H4 -1.10 -0.04 3.47; C5 0.43 -0.47 1.97; Si6 -0.22 0.84 0.64; C7 0.07 -1.99 1.79; H8 -0.88 -2.25 2.29; C9 1.28 -2.67 2.35; H10 1.31 -3.74 2.60; C11 2.35 -1.85 2.37; H12 3.37 -2.14 2.64; C13 2.00 -0.48 1.86; H14 2.46 0.35 2.42; Si(s) -0.56 1.67 -2.03; Pt(s) 0.26 -0.57 -1.34; Pt(s) 1.67 1.88 -0.78; Pt(s) -2.45 0.39 -0.92; Si(s) -2.05 2.64 0.11; Si(s) 0.06 -2.69 -0.05; Si(s) 2.54 -0.29 -0.02"}, "run_times": ["a search for a fragment's poses with the learned potential PET-MAD (110 atoms): 871 s on 16 vCPUs (AMD EPYC).", "relaxations with a learned potential, and not DFT (110 atoms): 34 s on one shared H100.", "rev-vdW-DF2 relaxation of a slab, 3 runs (96 to 110 atoms): 43 to 186 s each on 16 vCPUs (AMD EPYC, Intel Xeon).", "rev-vdW-DF2 single point on a slab, with a search for lower electronic states, 3 runs (96 to 110 atoms): 25 to 295 s each on 16 vCPUs (AMD EPYC).", "r²SCAN+rVV10 single point on a slab, with a search for lower electronic states, 2 runs (96 to 110 atoms): 137 to 272 s each on 16 vCPUs (AMD EPYC, Intel Xeon).", "optB88-vdW single point on a slab, with a search for lower electronic states, 2 runs (96 to 110 atoms): 42 to 78 s each on 16 vCPUs (AMD EPYC).", "RPBE single point on a slab, with a search for lower electronic states, 2 runs (96 to 110 atoms): 25 to 58 s each on 16 vCPUs (AMD EPYC).", "rev-vdW-DF2 force constants of an adsorbate by finite differences in the DFT code, 3 runs (110 atoms): 507 to 1,981 s each on 16 vCPUs (AMD EPYC, Intel Xeon)."]}